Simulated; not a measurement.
{"formula": "Zr5Pt", "space_group": "Cm", "property": "electric field gradients and quadrupole couplings", "method": {"name": "r²SCAN", "program": "dft", "known_error": "These runs use's own PAW data, which differ from the ground state's."}, "notes": ["The gradients are for atoms at rest. Vzz is the tensor's principal value of largest size. A coupling is the size of eQVzz/h, for the isotope's tabulated quadrupole moment Q (Stone, IAEA, INDC(NDS)-0833, 2021). A site's number counts its element's sites in the structure's order.", "Spin–orbit coupling is left out, which can move the gradients at and beside Pt. In our tests it moved some heavy elements' by next to nothing, and Bi's in Bi₂Se₃ by over half.", "We haven't compared a gradient at Pt with measurement, so the known error doesn't cover it."], "caution": "The crystal's structure or ground state is in some doubt; see the notes after the results.", "structure": {"cell": {"a": 10.96, "b": 3.279, "c": 7.746, "beta": 108.15}, "sites": [["Zr", "2a", 0, 0, 0], ["Zr", "2a", 0.0321, 0, 0.4148], ["Zr", "2a", 0.2984, 0, 0.138], ["Zr", "2a", 0.3701, 0, 0.6437], ["Zr", "2a", 0.6695, 0, 0.7759], ["Pt", "2a", 0.7231, 0, 0.3726]], "relaxed_in": "r²SCAN", "starting_structure": "a calculated one from the Alexandria database"}, "values": {"sites": {"Zr1": {"Vzz_1e21_V_per_m2": 5.41, "asymmetry": 0.62, "isotope": "91Zr", "quadrupole_coupling_size_MHz": 23.0, "highest_NQR_line_MHz": 6.49}, "Zr2": {"Vzz_1e21_V_per_m2": 4.86, "asymmetry": 0.33, "isotope": "91Zr", "quadrupole_coupling_size_MHz": 20.7, "highest_NQR_line_MHz": 6.08}, "Zr3": {"Vzz_1e21_V_per_m2": 5.94, "asymmetry": 0.2, "isotope": "91Zr", "quadrupole_coupling_size_MHz": 25.3, "highest_NQR_line_MHz": 7.52}, "Zr4": {"Vzz_1e21_V_per_m2": 5.21, "asymmetry": 0.28, "isotope": "91Zr", "quadrupole_coupling_size_MHz": 22.2, "highest_NQR_line_MHz": 6.55}, "Zr5": {"Vzz_1e21_V_per_m2": -2.86, "asymmetry": 0.48, "isotope": "91Zr", "quadrupole_coupling_size_MHz": 12.2, "highest_NQR_line_MHz": 3.5}, "Pt": {"Vzz_1e21_V_per_m2": 25.2, "asymmetry": 0.42, "Vzz_axis": "along b"}}}, "ground_state": {"method": "r²SCAN", "program": "dft", "energy_above_hull_meV_per_atom": 82, "magnetic_order": "none"}, "notes_on_the_results": {"notes": ["By Löwdin's projections in the DFT code, Pt's d orbitals hold 8.88 electrons, and dxy + dx²−y² − (dxz + dyz)/2 − dz² is −0.03, with z along the axis of Vzz. These counts move charge from anions to cations, so they compare only between sites with like neighbours, and to about 0.03 electron. A positive imbalance makes Vzz more positive, but uneven p orbitals, which aren't counted, often outweigh it.", "The gradient at Pt is what is left of large parts that cancel.", "At Zr1, Zr2, Zr3, Zr4 and Zr5, a coarser mesh of k-points may change the gradient by up to a quarter, or by 0.04 × 10²¹ V/m² where it is small.", "The remaining notes are on the crystal's structure and ground state.", "Started from a learned potential's guess instead, DFT relaxes the crystal into another form, with space group C2/m and 21.38 Å³ per atom, which is 9 meV per atom lower.", "Another structure of this formula, one from Alexandria in space group P4/mmm, lies 9 meV per atom below the crystal."]}, "run_times": {"this_property": ["r²SCAN single point with electric field gradients (6 atoms, 3,240 k-points): 2.8 min on 4 vCPUs (Intel Xeon).", "r²SCAN single point with electric field gradients on a coarser k-mesh as a check (6 atoms, 1,620 k-points): 1.9 min on 4 vCPUs (Intel Xeon).", "r²SCAN single point (6 atoms, 768 k-points): 36 s on 4 vCPUs (AMD EPYC).", "Together these used 21 vCPU-minutes."]}}